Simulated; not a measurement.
{"formula": "La3Ni2Ga", "space_group": "P2_1/c", "property": "electric field gradients and quadrupole couplings", "method": {"name": "r²SCAN", "program": "our DFT code", "known_error": "In our tests on 74 crystals, 83 quadrupole couplings of various elements lay typically 10% from the measured ones, and within 25% four times in five, though small ones can be far off."}, "notes": ["The gradients are for atoms at rest. Vzz is the tensor's principal value of largest size. A coupling is the size of eQVzz/h, for the isotope's tabulated quadrupole moment Q (Stone, IAEA, INDC(NDS)-0833, 2021). A site's number counts its element's sites in the structure's order."], "caution": "Some of these results are doubtful; see the notes after them.", "values": {"sites": {"La1": {"Vzz_1e21_V_per_m2": -10.7, "asymmetry": 0.7, "isotope": "139La", "quadrupole_coupling_size_MHz": 53.1, "highest_NQR_line_MHz": 10.8}, "La2": {"Vzz_1e21_V_per_m2": 6.97, "asymmetry": 0.59, "isotope": "139La", "quadrupole_coupling_size_MHz": 34.7, "highest_NQR_line_MHz": 7.17}, "La3": {"Vzz_1e21_V_per_m2": -9.0, "asymmetry": 0.04, "isotope": "139La", "quadrupole_coupling_size_MHz": 44.8, "highest_NQR_line_MHz": 9.61}, "Ni1": {"Vzz_1e21_V_per_m2": 8.14, "asymmetry": 0.2, "isotope": "61Ni", "quadrupole_coupling_size_MHz": 31.9, "highest_NQR_line_MHz": 16.0}, "Ni2": {"Vzz_1e21_V_per_m2": 8.56, "asymmetry": 0.91, "isotope": "61Ni", "quadrupole_coupling_size_MHz": 33.5, "highest_NQR_line_MHz": 19.0}, "Ga": {"Vzz_1e21_V_per_m2": -5.37, "asymmetry": 0.79, "Vzz_axis": "towards a neighbouring Ni", "isotope": "69Ga", "quadrupole_coupling_size_MHz": 22.2, "highest_NQR_line_MHz": 12.2}}}, "structure": {"cell": {"a": 6.269, "b": 11.386, "c": 9.099, "beta": 112.76}, "sites": [["La", "4e", 0.1763, 0.2325, 0.3398], ["La", "4e", 0.2157, 0.5898, 0.9748], ["La", "4e", 0.3102, 0.5486, 0.5956], ["Ni", "4e", 0.1738, 0.5135, 0.2762], ["Ni", "4e", 0.3421, 0.132, 0.6346], ["Ga", "4e", 0.3997, 0.702, 0.3171]], "relaxed_in": "r²SCAN", "starting_structure": "a calculated one from the Alexandria database"}, "ground_state": {"method": "r²SCAN", "program": "our DFT code", "energy_above_hull_meV_per_atom": 45, "magnetic_order": "none"}, "notes_on_the_results": {"notes": ["By Löwdin's projections, Ga's p orbital along the axis of Vzz holds 0.88 electrons, and the two across it 0.82 each on average. These counts move charge from anions to cations, so they compare only between sites with like neighbours, and to about 0.03 electron. In our tests an imbalance of under 0.2 electron followed the gradient poorly.", "The gradient at Ni1 and Ni2 is less sure than the known error says. In our repeats of gradients over 0.3 × 10²¹ V/m² that passed our other checks, our DFT code's and VASP's sizes differed by over a quarter at 17 of 48 sites of Ni and 12 of 44 of Ir, against 4% of all others.", "At La1, La2, La3, Ni1 and Ni2, a coarser mesh of k-points may change the gradient by up to a quarter, or by 0.04 × 10²¹ V/m² where it is small.", "Where the asymmetry is near 1, Vzz's sign and axis say little."]}, "run_times": {"this_property": ["Our DFT code, r²SCAN single point with electric field gradients, 2 runs (24 atoms): 1.7 min (144 k-points) and 1.9 min (320 k-points) on 16 vCPUs (Intel Xeon).", "Our DFT code, r²SCAN single point (24 atoms, 144 k-points): 2.2 min on 16 vCPUs (Intel Xeon).", "Together these used 92 vCPU-minutes."]}}